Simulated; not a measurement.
{"formula": "Dy2O3", "space_group": "C2/m", "property": "surface energy and band edges", "of": {"face": "(0 1 0)", "termination": "Dy2O3, with Dy2O3 at 1.74 Å beneath it as cut"}, "method": {"name": "r²SCAN on a slab, with HSE06 for the band edges that are marked so", "program": "our DFT code", "known_error": "In our tests on ten faces, ionisation energies were on average 0.4 eV off in HSE06 and 0.8 in r²SCAN, and up to 1.1 and 1.7 too low (MgO), and seven faces' affinities 0.3 and 0.4 eV off on average, and up to 0.9 and 1.2; the surface energy is untested."}, "notes": ["The band edges are the crystal's own, and leave out the face's states in the gap.", "The cut breaks 20.4 Dy–O (2.20 to 2.47 Å) bonds per nm², for the two new faces together.", "The band edges leave out the 4f levels of Dy, which may really lie in the gap and set the ionisation energy or the affinity.", "The slab is bare and stoichiometric. A learned potential (PET-OMat) chose its cut and starting positions, from which r²SCAN relaxed it, with its middle held. A reconstruction may have been missed.", "The remaining notes are on the crystal's structure and ground state.", "Dy is calculated as trivalent, with its 4f electrons held in the core, so their moment and levels are left out. Its PAW file is pslibrary's, regenerated with an added f projector that was set by agreement with VASP.", "The gap in r²SCAN is usually too narrow, but the 4f levels that are left out, above all Pr's and Tb's, can really lie inside a wide gap, and make the real one narrower still."], "caution": "Some of these results are doubtful; see the notes after them.", "structure": {"cell": {"a": 13.91, "b": 3.486, "c": 8.596, "beta": 100.07}, "sites": [["Dy", "4i", 0.135, 0, 0.487], ["Dy", "4i", 0.1907, 0, 0.1373], ["Dy", "4i", 0.4669, 0, 0.1869], ["O", "2a", 0, 0, 0], ["O", "4i", 0.0287, 0, 0.6564], ["O", "4i", 0.2941, 0, 0.3764], ["O", "4i", 0.3251, 0, 0.0299], ["O", "4i", 0.3721, 0, 0.7175]], "relaxed_in": "r²SCAN", "starting_structure": "a calculated one from the Open Quantum Materials Database", "slab": {"atoms": 135, "thickness_A": 15.7, "surface_cell": {"a": 8.6, "b": 13.91, "gamma": 79.9}}}, "values": {"surface_energy_J_per_m2": 1.68, "ionisation_energy_eV": 5.0, "electron_affinity_eV": 0.44, "ionisation_energy_hse06_eV": 5.64, "electron_affinity_hse06_eV": 0.08, "gap_at_face_eV": 3.39, "filled_surface_states_above_valence_top_eV": 0.27, "empty_surface_states_below_conduction_bottom_eV": 0.9, "tensile_surface_stress_averaged_over_directions_N_per_m": 0.3, "outer_atoms_move_out_from_slab_middle_A": {"O": {"least": -0.3, "greatest": 0.2}, "Dy": -0.12}}, "ground_state": {"method": "r²SCAN", "program": "our DFT code", "energy_above_hull_meV_per_atom": 27, "magnetic_order_without_4f_moments": "none"}, "notes_on_the_results": {"notes": ["The lowest of the face's empty states lies only 1.34 eV under the vacuum level, and so may reach well outside the face.", "The remaining notes are on the crystal's structure and ground state.", "The crystal lies 27 meV per atom above another structure of this formula, one from the Materials Project in space group Ia-3."]}, "run_times": {"this_property": ["The learned potential PET-OMat, first guess at the structure, which DFT may not use (15 atoms): 13 s on 4 vCPUs (AMD EPYC).", "The learned potential PET-OMat, screening and relaxations of candidate slabs, 3 runs (at most 128 atoms): from 46 s (1 face) to 7.8 min (15 faces) on 16 vCPUs, summing to 10 min.", "Our DFT code, r²SCAN relaxation in a fixed cell (30 atoms, 10 k-points, cell with vacuum, 5 steps): 37 s on 4 vCPUs (Intel Xeon 6975P-C).", "Our DFT code, r²SCAN relaxation in a fixed cell, 7 runs (cell with vacuum): from 20 s (30 atoms, 10 k-points, 6 steps) to 1.7 min (135 atoms, 4 k-points, 6 steps) on 16 vCPUs (AMD EPYC), summing to 4.7 min.", "Our DFT code, r²SCAN single point, 7 runs: from 4 s (15 atoms, 60 k-points) to 52 s (30 atoms, 18 k-points, cell with vacuum) on 4 vCPUs, summing to 2.8 min.", "Our DFT code, r²SCAN single point, 10 runs: from 7 s (30 atoms, 36 k-points) to 54 s (135 atoms, 6 k-points, cell with vacuum) on 16 vCPUs (AMD EPYC), summing to 3.9 min.", "Our DFT code, r²SCAN single point with band energies, 4 runs (cell with vacuum): from 30 s (45 atoms, 18 k-points, bands at 28 k-points) to 2.5 min (135 atoms, 6 k-points, bands at 17 k-points) on 16 vCPUs (AMD EPYC), summing to 4.7 min.", "Our DFT code, r²SCAN single point with band energies, 2 runs (15 atoms, 36 k-points, bands at 1 k-point): 4 to 5 s each on 4 vCPUs (AMD EPYC).", "Our DFT code, HSE06 single point with band energies (15 atoms, 36 k-points, bands at 4 k-points): 81 s on 16 vCPUs (AMD EPYC).", "Our DFT code, HSE06 single point, 4 runs (cell with vacuum): from 4.4 min (30 atoms, 8 k-points) to 51 min (60 atoms, 4 k-points) on 16 vCPUs (AMD EPYC), summing to 1.8 h.", "Together these used 36 vCPU-hours.", "These runs were for 4 cuts of its faces together."]}}